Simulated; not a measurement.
{"property": "adsorption energy", "adsorbate": "SiH4", "adsorbate_name": "silane", "adsorbate_formula": "H4Si", "surface": "bare NiSi(010), in the setting Pnma, whose b is the shortest axis", "series": ["Adsorption of the hydrides of Si, P, S and Cl on bare NiSi(010), in the setting Pnma, whose b is the shortest axis, changing the element", "Adsorption of the chlorosilanes on bare NiSi(010), in the setting Pnma, whose b is the shortest axis, changing the number of Cl", "Adsorption of the methylsilanes on bare NiSi(010), in the setting Pnma, whose b is the shortest axis, changing the number of methyl groups", "Adsorption of the dimethylaminosilanes on bare NiSi(010), in the setting Pnma, whose b is the shortest axis, changing the number of amino groups", "Adsorption of SiHx on bare NiSi(010), in the setting Pnma, whose b is the shortest axis, changing the number of H", "Adsorption of the compounds SiX4 on bare NiSi(010), in the setting Pnma, whose b is the shortest axis, changing the ligands", "Adsorption of the compounds MH4 on bare NiSi(010), in the setting Pnma, whose b is the shortest axis, changing the central atom M", "Adsorption of SiH4 on bare silicides and aluminides, changing the compound"], "definition": "The energy of the slab with one adsorbate, less those of the relaxed clean slab and the free adsorbate, so that a negative one means binding. It has no zero-point, thermal or spin–orbit term.", "method": "Plane-wave PAW DFT, with a dipole correction and Gaussian smearing of 0.2 eV, extrapolated to none. r²SCAN+rVV10 relaxed the slabs at a cutoff of 570 eV with a shifted 2×2 mesh, and their energies are single points with a shifted 3×3 mesh. rev-vdW-DF2, vdW-DF2 and RPBE each relaxed the lowest structure and its references again, with no search of its own (so a looser form may be lower in it) and with the slab scaled to its own lattice, at 510 eV (570 for vdW-DF2). The free adsorbate is in a box, at Γ with 0.01 eV of smearing. The DFT code's cutoffs are the middle of a smooth edge, and its single points have its search for lower electronic states. The slab's runs have no spin.", "slab": "The slab was cut from the bulk crystal, with 5 atomic layers. The lowest 2 are held at the bulk's places. Its cell has 40 Ni and 40 Si, and one adsorbate on one side, which is 0.89 per nm².", "search": "The learned potential PET-MAD with D3 and another learned potential proposed poses from 208 starts and 48 further moves. DFT took a few steps in 12 trials, and went on to relax 4. The search was for the whole molecule, and didn't look for its reactions, whose products may lie much lower. Starts were put in contact, so a barrier may lie between the gas and a structure here.", "known_errors": "This sort of face wasn't checked against measurements. On others r²SCAN+rVV10 mostly bound small adsorbates too strongly, with mean errors of 23% for atoms, radicals and CO on bare metals, 31% for other molecules there and 41% on bare conducting compounds. Against the RPA on its own structures, on Cu, Ru, Mo and TiN, r²SCAN+rVV10 bound molecules more strongly by 0.42 eV on average (44%, in 38 cases), and atoms and radicals by 0.45 eV (12%, in 17). rev-vdW-DF2 did so by 21% and 13%. In 70 random cases, two searches that were at least as thorough as this one differed by over 0.05 eV in five (by up to 1.2 eV, or about 50%), and in a sixth only one of them found a minimum with the molecule whole. So a lower structure is missed in a few per cent or more. In 25 cases, 1.3 to 2 times the area moved the energy by 0.02 eV on average (1%), and 0.19 at most. On ten metallic faces two more held layers moved CO's and O's energies by 0.06 eV on average (2%), and by 0.13 at most.", "notes": ["This five-layer slab takes a (1×2) distortion of up to 0.5 Å, which is calculated and not a measured one, and an adsorbate can change it.", "The energies here count from a higher, metastable form."], "adsorption_energy_eV": {"r²SCAN+rVV10": -0.95, "rev-vdW-DF2": -0.8, "vdW-DF2": 0.09, "RPBE": -0.2}, "agreement": "The functionals disagree on the sign, which is negative only in r²SCAN+rVV10, rev-vdW-DF2 and RPBE. They span 1.04 eV, or 109% of r²SCAN+rVV10's value.", "lower_product_from_another_start": {"about": "So in r²SCAN+rVV10 the whole adsorbate is at best metastable. The barrier to this wasn't calculated and may be high, and other products may lie lower.", "binding": "It is split into SiH3 (bonded to the surface's Ni and Si) and H (bonded to the surface's Si). Within the adsorbate 1 Si–H bond opened.", "energy_from_the_same_zero_eV": {"r²SCAN+rVV10": -1.75, "rev-vdW-DF2": null, "vdW-DF2": -0.86, "RPBE": -0.82}, "why_null": {"rev-vdW-DF2": "In that functional the slab distorted far from the adsorbate, so its energy isn't that of binding alone."}}, "in_r²SCAN+rVV10": {"geometry": {"about": "A bond here is a distance within 0.4 Å of the sum of two covalent radii, or 0.3 Å with H.", "binding": "Its Si is bonded to 2 Ni of the surface; 2 of its H are each bonded to 1 Ni of the surface.", "bonds_to_the_surface": {"adsorbate Si (which had bonds to 4 H) to surface Ni": {"ang": [2.32, 2.36], "bond_index_ICOBI": [0.28, 0.27]}, "adsorbate H (which had bonds to 1 Si) to surface Ni": {"ang": [1.58, 1.59], "bond_index_ICOBI": [0.2, 0.18]}}, "height_of_its_lowest_Si_over_the_outermost_Ni_and_Si_ang": 2.12, "its_most_changed_bonds_free_and_adsorbed_ang": {"Si–H": [[1.481, 1.68], [1.481, 1.653], [1.481, 1.487], [1.481, 1.483]]}, "largest_move_in_the_slab_but_for_H_ang": {"Ni": 0.24}, "shortest_distance_to_its_periodic_images_ang": 7.39}, "parts_of_the_energy_eV": {"straining_the_slab": 0.39, "straining_the_adsorbate": 1.25, "joining_the_two_in_those_shapes": -2.59}, "rVV10's_term_within_the_whole_eV": -0.23, "bader_charges_e": {"net_on_the_adsorbate's_atoms": -0.04, "at_its_closest_bonds_before_and_after": {"adsorbate Si (which had bonds to 4 H)": [2.77, 2.4], "adsorbate H (which had bonds to 1 Si)": [-0.69, -0.52], "surface Ni": [-0.28, -0.18]}}, "dipole_of_the_free_adsorbate_debye": 0.0, "work_function_clean_and_covered_eV": [4.81, 4.67], "d_band_centre_of_the_clean_site_from_the_fermi_level_eV": {"Ni": -1.93}, "vibrations": {"about": "Harmonic and unscaled. The slab is fixed but for atoms bonded to the adsorbate (unless 6.5 or more times as heavy as their partner), so some modes are partly the slab's. The zero-point change is with all of it fixed. The adsorbed list has only modes with over 12% of their kinetic energy on the adsorbate. Modes against the surface are rough, and those under 100 cm⁻¹ aren't listed.", "free_per_cm": [2243, 2243, 2242, 2233, 977, 977, 908, 907, 907], "adsorbed_per_cm": [2211, 2185, 1590, 1579, 1313, 1167, 918, 794, 681, 579, 431, 304, 289, 244, 221, 180, 159, 136], "change_of_zero_point_energy_on_adsorption_eV": 0.04}, "other_relaxed_structures": [{"binding": "Its Si is bonded to 1 Ni and 1 Si of the surface; 1 of its H is bonded to 1 Ni of the surface; 1 of its H is bonded to 1 Si of the surface.", "closest_bonds": ["adsorbate Si (which had bonds to 4 H) to surface Ni, 2.22 Å", "adsorbate H (which had bonds to 1 Si) to surface Ni, 1.57 Å"], "energy_from_the_same_zero_eV": -0.83}], "structure": {"about": "In Å, from the slab's nearest atom, with z along the outward normal.", "cell_ang": [[10.179, 0.0, 0.0], [0.0, 11.095, 0.0], [0.0, 0.0, 24.0]], "adsorbate": ["Si 1.09 -0.61 1.96", "H 1.51 0.36 3.00", "H 2.57 -1.23 1.56", "H -0.35 0.15 1.53", "H 0.55 -1.83 2.62"], "nearest_atoms_of_the_slab": ["Ni 0.00 0.00 0.00", "Ni 2.48 -0.74 0.06", "Si 4.17 -2.23 -0.20", "Si -0.78 2.59 -0.16", "Ni -2.61 -0.85 -0.19", "Si -0.94 -2.31 -0.19", "Si 1.81 1.53 -0.21", "Ni 5.06 -0.11 -0.27", "Si 1.02 -1.60 -1.57", "Si -1.56 0.16 -1.81", "Si -3.35 1.38 -0.17", "Ni 2.59 -3.29 -1.55", "Si 3.42 0.18 -1.80", "Ni 0.11 1.62 -2.00"]}}, "as_the_other_functionals_relaxed_it": {"rev-vdW-DF2": {"lattice_longer_by_percent": 0.9, "bond_from_its_Si_to_Ni_ang": 2.31, "clean_slab's_largest_move_from_r²SCAN+rVV10's_scaled_one_ang": 0.5}, "vdW-DF2": {"lattice_longer_by_percent": 4.0, "bond_from_its_Si_to_Ni_ang": 2.41, "clean_slab's_largest_move_from_r²SCAN+rVV10's_scaled_one_ang": 0.5}, "RPBE": {"lattice_longer_by_percent": 1.8, "bond_from_its_Si_to_Ni_ang": 2.38}}, "orbital_levels_from_the_vacuum_eV": {"about": "An empty level within 1.2 eV of the vacuum is left out.", "r²SCAN+rVV10": {"free_adsorbate": {"highest_filled": -8.83}}}, "runs_below": "They are those on the slab with its adsorbate, and any that ran out of memory. The references' had like inputs, and are left out with their warnings. The first steps were stopped after six on purpose, which the DFT code can call a failure.", "run_times": ["relaxations with a learned potential, and not DFT (85 atoms): 8 s on one shared H100.", "search for poses with the learned potential PET-MAD-S 1.6.0 and D3 (85 atoms): 1,137 s on 16 vCPUs (AMD EPYC).", "r²SCAN+rVV10 first steps from several poses in the DFT code, 4 runs (85 atoms): 371 to 766 s each on 8 vCPUs (AMD EPYC).", "r²SCAN+rVV10 relaxation, 2 runs (85 atoms): 150 to 179 s each on 8 vCPUs (AMD EPYC).", "r²SCAN+rVV10 forces at displaced structures, for vibrations, in the DFT code (85 atoms): 3,060 s on 8 vCPUs (AMD EPYC).", "r²SCAN+rVV10 single point, 4 runs (85 atoms): 303 to 607 s each on 8 vCPUs (AMD EPYC).", "rev-vdW-DF2 relaxation, 2 runs (85 atoms): 184 to 239 s each on 8 vCPUs (AMD EPYC).", "rev-vdW-DF2 single point, 2 runs (85 atoms): 84 to 121 s each on 8 vCPUs (AMD EPYC).", "vdW-DF2 relaxation, 2 runs (85 atoms): 248 to 466 s each on 8 vCPUs (AMD EPYC).", "vdW-DF2 single point, 2 runs (85 atoms): 91 to 112 s each on 8 vCPUs (AMD EPYC).", "RPBE relaxation, 2 runs (85 atoms): 100 to 143 s each on 8 vCPUs (AMD EPYC).", "RPBE single point, 2 runs (85 atoms): 82 to 87 s each on 8 vCPUs (AMD EPYC)."]}